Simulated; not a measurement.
{"formula": "NdTe3", "space_group": "Cmcm", "property": "Seebeck coefficient against doping and temperature", "of": {"carriers": "electrons"}, "method": {"name": "Boltzmann equation at a constant relaxation time, on r²SCAN's bands with spin–orbit coupling and without rVV10", "program": "VASP 6.6.1 and BoltzTraP2 26.3.1", "known_error": "In our tests on six undoped semimetals at 300 K, it had the wrong sign in four, and missed the measured coefficients by 9 to 177 μV/K. In later tests with our DFT code on ScAs and WSi₂, whose bands overlap by over 1 eV, it had the right signs, and missed their small coefficients by up to 7 μV/K. Our only test on a doped crystal whose bands overlap by over 0.1 eV in r²SCAN was Cu₃SbSe₄, which is really a semiconductor, and there it missed measured coefficients by up to 340 μV/K."}, "notes": ["The bands are VASP's, with its own PAW files, since our DFT code can't give spin–orbit coupling with the PAW files that we made to hold 4f in the core. So their gap without the coupling can differ from the ground state's.", "Each mass is that of one parabolic band with as many electrons and the same conductivity or Seebeck coefficient. Those are of the electrons alone, and count the undoped crystal's own among them. The Seebeck mass is null where no such band was found.", "While one sign of carrier conducts, the coefficient depends on how the relaxation time changes with energy, and not on its length. The second set of values has scattering in proportion to the density of states, which in doped crystals missed measurements by more, nearly always falling short, and sometimes had the wrong sign. Among undoped semimetals it had the measured sign in CoSi, NbP, NbAs, TaAs and ScAs, but on r²SCAN's bands not in Fe₂VAl.", "Doping only moves the Fermi level in the static crystal's bands, which is crude at 10²¹ per cm³. Phonon drag and polarons are left out, and whether the crystal can be so doped or so heated isn't calculated.", "The remaining notes are on the crystal's structure and ground state.", "Nd is calculated as trivalent, with its 4f electrons held in the core, so their moment and levels are left out. Its PAW file is pslibrary's, regenerated with an added f projector that was set by agreement with VASP.", "The ground state's values with spin–orbit coupling are our DFT code's without it, plus the changes that VASP finds in r²SCAN, since our DFT code can't add it with our PAW files that hold 4f electrons in the core."], "caution": "Some of these results are doubtful; see the notes after them.", "structure": {"cell": {"a": 4.336, "b": 26.269, "c": 4.4}, "sites": [["Nd", "4c", 0, 0.169, 0.25], ["Te", "4c", 0, 0.2946, 0.25], ["Te", "4c", 0, 0.5713, 0.25], ["Te", "4c", 0, 0.9285, 0.25]], "relaxed_in": "r²SCAN+rVV10", "starting_structure": "a measured one from the Crystallography Open Database"}, "values": {"seebeck_coefficient_microvolt_per_K": null}, "ground_state": {"method": "r²SCAN+rVV10", "program": "our DFT code", "energy_above_hull_meV_per_atom": 0, "magnetic_order_without_4f_moments": "none"}, "notes_on_the_results": {"notes": ["The interpolation puts a band edge 45 meV beyond every calculated level, which is more than our check allows. So the figures are only a guide, and aren't counted as this crystal's values.", "The undoped crystal's own electrons and holes change the coefficient by 10 μV/K or more up to 10²¹ per cm³ at 300 K, up to 10²¹ at 600 K and up to 10²¹ at 900 K, and the second set's often at heavier doping and lower temperature too. Those values hang on the overlap, and on giving electrons and holes the same relaxation time. r²SCAN can close a real gap.", "The bands have an overlap of 4.12 eV, against an overlap of 4.36 eV without spin–orbit coupling. A narrow gap or an overlap can change much with the method, and these results with it. The 4f electrons of Nd are held in the core. That leaves out their moments, which would scatter the carriers, and their levels, which may lie in the gap and trap them.", "Within 0.3 eV of their bottom, the conduction bands have minima at a point near k = (0.51, 0.01, 0) (2 valleys), at the zone-boundary point k = (0, 0, 0.5) (one valley, 0.06 eV higher), at a point near k = (0, 0.33, 0.5) (2 valleys, 0.08 eV higher), at the zone-boundary point k = (0, 1, 0.5) (one valley, 0.08 eV higher) and further off at other points. Here k is in the reciprocal axes of the conventional cell. Valleys with a barrier of under 15 meV between them count as one.", "BoltzTraP2 interpolated the bands from 796 k-points that symmetry leaves distinct, and misses further points in and around the overlap by about 6 meV.", "If the real crystal has a gap, even HSE06 may leave it too narrow or closed, since the structure was relaxed without one, which can move the bonds that set it.", "The undoped values hang on the overlap, and the coefficient above all on the assumption that electrons and holes have the same relaxation time.", "The values without an axis are for grains of all orientations side by side. It can conduct under 5% as well along b as it does at best, so the coefficient there is of little use, and a few carriers of the other sign can set it.", "The highest power factor is sought among the dopings of 10¹⁷ to 10²¹ per cm³ that give the coefficient the carriers' own sign, and leave the Fermi level within 0.5 eV of the overlap. At 600 and 900 K it is still rising at one of those limits. At 300, 600 and 900 K its coefficient is under 100 μV/K in size, so the carriers' own conduction of heat would leave a poor thermoelectric."]}, "run_times": {"this_property": ["VASP, r²SCAN single point, 2 runs (8 atoms): 53 s (36 k-points, light settings) and 2.7 min (243 k-points) on 4 vCPUs.", "VASP, r²SCAN single point with band energies (8 atoms, 243 k-points, bands at 114 k-points): 2.9 min on 16 vCPUs (AMD EPYC).", "VASP, r²SCAN+SOC single point with band energies, 4 runs (8 atoms, 200 k-points): from 21 min (bands at 50 k-points) to 61 min (bands at 265 k-points) on 16 vCPUs (AMD EPYC), summing to 3.0 h.", "BoltzTraP2, band interpolation and Boltzmann transport (8 atoms, 17 bands, 796 irreducible k-points): 32 s on 4 vCPUs (AMD EPYC).", "BoltzTraP2, band interpolation and search for valleys (8 atoms, 17 bands, 796 irreducible k-points): 23 s on 4 vCPUs (AMD EPYC).", "Together these used 49 vCPU-hours."]}}